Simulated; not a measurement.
{"formula": "EuBe13", "space_group": "Fm-3c", "property": "magnetic moments under pressure", "method": {"name": "r²SCAN, from cells of slightly less and more volume with the shape and atoms relaxed, at 0 K", "program": "dft", "known_error": "In our tests of r²SCAN on three strongly magnetic metals, the net moment's fall with pressure was within 12% of the measured one in two of them, but three times too small in YFe₂, and in 29 crystals whose d ln m/d ln V was 1 or more, another meta-GGA found no magnetic order in half, and typically differed by a factor of two in the rest."}, "notes": ["The remaining notes are on the crystal's structure and ground state.", "r²SCAN puts Eu's filled 4f levels too high, which narrows the gap of a compound of divalent Eu or closes it, and its volume can be 5% too small. It also binds trivalent Eu too weakly, by about 0.6 eV for each Eu atom beyond its usual error, in our test against measurement.", "r²SCAN can choose the wrong magnetic order in a metal."], "values": {"log_moment_slope_with_log_volume": 0.07, "hydrostatic_bulk_modulus_GPa": 102}, "structure": {"cell": {"a": 10.291}, "sites": [["Eu", "8a", 0.25, 0.25, 0.25], ["Be", "8b", 0, 0, 0], ["Be", "96i", 0, 0.1125, 0.1761]], "relaxed_in": "r²SCAN", "starting_structure": "a calculated one from the Materials Project"}, "ground_state": {"method": "r²SCAN", "program": "dft", "energy_above_hull_meV_per_atom": 0, "magnetic_order": "ferromagnetic"}, "notes_on_the_results": {"notes": ["With 2% less and more volume (steps of 0.02 in ln V), and the shape and atoms relaxed, in the same magnetic order, the pressure changes by +2.12 and −1.97 GPa, which is a bulk modulus of 102 GPa.", "The integral of the spin density's size, which is 0.52 μB per atom, changes by −0.14% when squeezed and by +0.14% when stretched, so d ln m/d ln V is 0.07. The net moment changes by −0.009 and +0.009 μB per formula unit."]}, "run_times": {"this_property": ["r²SCAN relaxation in a fixed cell, 3 runs (28 atoms, 7×7×7 k-mesh, spin-polarised, 3 steps): 15 to 18 s each on 16 vCPUs (AMD EPYC), summing to 49 s."]}}